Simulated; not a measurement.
{"formula": "ScInS2", "space_group": "R-3m", "property": "point defect", "of": {"defect": "S vacancy"}, "method": {"name": "DD-RSH-CAM supercell at one k-point, with the atoms held where r²SCAN left them after a search in PBEsol, and corrected for its size", "program": "VASP 6.6.1, with our DFT code for the band gap and the permittivities, and pydefect 0.10.1 for the correction", "known_error": "Seven anion vacancies' levels were 0.2 eV from measured ones on average."}, "notes": ["Charges from +2 to 0 were calculated, in a supercell of 48 atoms whose images lie 10.8 Å apart. There, at one mean-value k-point, away from Γ, VASP relaxed six defect structures with PBEsol, and then, with r²SCAN, the best at each charge that the defect held. A relaxation stops, often at its first step in the second functional, once it is predicted to gain under 4 meV more in the first or 8 meV in the second, and that gain is counted. One that runs out of steps may have up to 50 meV left. The size correction (after Kumagai and Oba) uses a static permittivity of 44 to 119 by axis."], "caution": "Some of these results are doubtful; see the notes after them.", "values": {"host_band_gap_eV": 0.88, "stable_charges": null, "transition_levels": [{"charges": "+2/0", "above_valence_band_eV": 0.62, "below_conduction_band_eV": 0.26}]}, "structure": {"cell": {"a": 3.753, "c": 22.289}, "sites": [["Sc", "3a", 0, 0, 0], ["In", "3b", 0, 0, 0.5], ["S", "6c", 0, 0, 0.2691]], "relaxed_in": "r²SCAN", "starting_structure": "a calculated one from the Alexandria database"}, "ground_state": {"method": "r²SCAN", "program": "our DFT code", "energy_above_hull_meV_per_atom": 49, "magnetic_order": "none"}, "notes_on_the_results": {"notes": ["VASP then ran DD-RSH-CAM on two of the defect's structures and on the perfect cell, with the atoms held. Those are the states that were stable in r²SCAN or might become so, and the hybrid hasn't tested any other charge. The valence-band top is the perfect cell's highest level, moved by r²SCAN's step from its k-point to the true top, and the gap of 0.9 eV is DD-RSH-CAM's by our DFT code. DD-RSH-CAM's share of exact exchange falls from 100% at short range to 10% at long range, which is the inverse of the crystal's electronic permittivity, and is half way between at 0.4 Å.", "The study in r²SCAN has these doubts. A separate search, for the crystal's doping limits, found this defect lower, with a formation energy at the valence-band top of 3.63 eV at a charge of −2. So which charges are stable isn't settled, nor is any level or energy that this undercuts. With the Fermi level at the conduction-band bottom, In on S's site and a distant vacancy of In together cost 1.6 eV less, so there this vacancy may turn into such a pair. The hybrid ran only on its structures, so a level beside a charge of −2 isn't settled here either.", "As the Fermi level rises through the gap, the defect's charge seems to go from +2 to 0. (+2/0) lies 0.62 eV above the valence-band top and 0.26 eV below the conduction-band bottom. It takes more than one electron at once (negative U), and there the charge +1 lies 0.25 eV higher by a hydrogen-like estimate. No negative state was found to be stable in the gap.", "Counting from the valence-band top, the study from r²SCAN's energies, in HSE06's gap of 0.8 eV, has (+2/0) at 0.59 eV. That puts (+2/0) 0.24 eV below HSE06's conduction-band bottom.", "At a charge of +2, its 3 nearest Sc (at first 2.60 Å away) move about 0.3 Å outwards, and its 3 nearest In (at first 3.15 Å away) move about 0.25 Å outwards. At a charge of 0, its 3 nearest Sc (at first 2.60 Å away) move about 0.2 Å outwards, and its 3 nearest In (at first 3.15 Å away) move about 0.15 Å inwards.", "No run was made at a negative charge, since the search stops where PBEsol shows no level of the defect's own for more electrons, so such a state isn't ruled out.", "The remaining notes are on the crystal's structure and ground state.", "Another structure of this formula, one built by analogy with a form of TlScS₂, in space group P6_3/mmc, lies 7 meV per atom below the crystal.", "At its size, the gap in r²SCAN is typically 20 to 40% too narrow, by our tests, and can be under half the real one."]}, "run_times": {"this_property": ["Our DFT code, r²SCAN DFPT permittivity and Born charges with their ground state (4 atoms, 196 k-points, further k-points of its own for the field's response): 33 s on 4 vCPUs (AMD EPYC).", "Our DFT code, RPA@r²SCAN dielectric matrix at one q-point with its ground state (4 atoms, 4 k-points, 814 empty bands, 150 eV screening cutoff): 10 s on 4 vCPUs (Intel Xeon).", "Our DFT code, DD-RSH-CAM single point (4 atoms, 196 k-points): 32 s on 16 vCPUs (Intel Xeon).", "Our DFT code, DD-RSH-CAM's screened stand-in single point with band energies (4 atoms, 196 k-points, bands at 2 k-points): 21 s on 16 vCPUs (AMD EPYC).", "Our DFT code, r²SCAN single point, 2 runs (4 atoms): 4 s (100 k-points) and 4 s (400 k-points) on 4 vCPUs (Intel Xeon).", "Our DFT code, HSE06 single point with band energies (4 atoms, 196 k-points, bands at 2 k-points): 23 s on 16 vCPUs (Intel Xeon).", "Our DFT code, r²SCAN single point with band energies (4 atoms, 256 k-points, bands at 4 k-points): 4 s on 4 vCPUs (Intel Xeon).", "Our DFT code, r²SCAN DFPT Γ-point phonons, permittivity and Born charges with their ground state (4 atoms, 196 k-points, further k-points of its own for the field's response): 45 s on 4 vCPUs (Intel Xeon).", "Our DFT code, r²SCAN DFPT Γ-point phonons with their ground state (4 atoms, 722 k-points): 26 s on 16 vCPUs (Intel Xeon).", "pydefect, finite-size charge corrections, 6 runs: 2 to 5 s each on 4 vCPUs, summing to 17 s.", "Its runs, timed or not, include those on the perfect crystal, and the semilocal search for the defect's structures."]}}